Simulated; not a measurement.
{"formula": "YbCuAl2", "space_group": "R-3m", "property": "relaxed structure and formation energy", "method": {"name": "r²SCAN", "program": "our DFT code", "known_error": "On alloys and other crystals with few anions or none in our tests, it missed measured formation enthalpies by 0.05 eV per atom and volumes by 1.5% on average."}, "notes": ["A learned potential took the relaxation's first steps, and DFT finished it. No distortion of lower symmetry was looked for, except any that an order of spins or orbitals brings, so the crystal may be unstable against one.", "The values with spin–orbit coupling rest on a further run, with no atom moved. All the others leave it out. In our tests on six compounds, our DFT code and VASP differed by 0.01 eV per atom on average in the coupling's effect on the formation energy.", "The hull is built from a list of measured and predicted phases of these elements, in the same method. Most of those were relaxed by a learned potential and then loosely by DFT, which in a few left the potential's cell as it was.", "In our tests the cohesive energies of 22 transition metals missed by 0.4 eV per atom on average, and a compound carries its elements' errors in proportion.", "The states at the Fermi level are averaged over about 0.1 eV.", "A label such as Yb1 counts that element's sites, in the structure's order.", "The formation energy is relative to fcc Yb, fcc Cu and fcc Al.", "Our list of phases has no other structure of this formula, so none was compared.", "r²SCAN binds trivalent Yb too weakly, by about 0.6 eV for each Yb atom beyond its usual error, and divalent YbCl₂ by 0.4, in our tests against measurement. It also puts Yb's filled 4f levels too high, which narrows the gap of a compound of divalent Yb or closes it."], "caution": "Some of these results are doubtful; see the notes after them.", "values": {"formation_energy_eV_per_atom": -0.429, "energy_above_hull_meV_per_atom": 8, "cohesive_energy_eV_per_atom": 3.7, "band_gap_eV": 0.0, "states_at_fermi_level_per_eV_per_atom": 0.67, "unenhanced_sommerfeld_coefficient_mJ_per_K2_per_mol_of_atoms": 1.59, "density_g_per_cm3": 6.81, "volume_Å3_per_atom": 17.73, "magnetic_order": "none", "formation_energy_with_spin_orbit_eV_per_atom": -0.442, "band_gap_with_spin_orbit_eV": 0.0, "states_at_fermi_level_with_spin_orbit_per_eV_per_atom": 1.18, "dimensions_of_bonding": 3, "is_polar": false, "nearest_neighbours_Å": {"Cu–Al": 2.52, "Yb–Cu": 3.13, "Yb–Al": 3.15}, "neighbours": {"Yb1": "6 Cu at 3.13 Å, 12 Al at 3.37 Å and 2 Yb at 3.62 Å", "Yb2": "9 Al (6 at 3.15 and 3 at 3.16 Å), 3 Cu at 3.18 Å and 4 Yb (3 at 3.33 and 1 at 3.62 Å)", "Cu1": "6 Al at 2.68 Å and 6 Yb at 3.18 Å [icosahedron]", "Cu2": "6 Al (3 at 2.52 and 3 at 2.57 Å), 3 Yb at 3.13 Å and 3 Cu at 3.13 Å", "Al": "3 Cu (1 at 2.52, 1 at 2.57 and 1 at 2.68 Å), 4 Al (2 at 2.70 and 2 at 2.71 Å) and 5 Yb (2 at 3.15, 1 at 3.16 and 2 at 3.37 Å) [icosahedron]"}, "lowest_mixture_of_other_formulas": [{"formula": "Yb2Cu5Al5", "space_group": "Pmmm", "share_of_atoms": 0.5, "formation_energy_eV_per_atom": -0.404, "structure_is_by_analogy": true}, {"formula": "YbAl2", "space_group": "Fd-3m", "share_of_atoms": 0.25, "formation_energy_eV_per_atom": -0.492, "structure_is_from": "the Materials Project"}, {"formula": "Yb2CuAl3", "space_group": "R-3m", "share_of_atoms": 0.25, "formation_energy_eV_per_atom": -0.446, "structure_is_from": "Alexandria"}], "energy_above_that_mixture_meV_per_atom": 8}, "structure": {"cell": {"a": 5.416, "c": 25.123}, "sites": [["Yb", "3a", 0, 0, 0], ["Yb", "6c", 0, 0, 0.1441], ["Cu", "3b", 0, 0, 0.5], ["Cu", "6c", 0, 0, 0.3345], ["Al", "18h", 0.1663, 0.8337, 0.2534]], "relaxed_in": "r²SCAN", "before_relaxation": {"source": "a calculated one from the Materials Project", "space_group": "R-3m", "cell": {"a": 5.457, "c": 25.697}, "sites": [["Yb", "3a", 0, 0, 0], ["Yb", "6c", 0, 0, 0.1448], ["Cu", "3b", 0, 0, 0.5], ["Cu", "6c", 0, 0, 0.3346], ["Al", "18h", 0.1663, 0.8337, 0.2539]]}}, "notes_on_the_results": {"notes": ["The relaxed crystal is itself among the listed phases, one from the Materials Project, and the Materials Project or the COD lists a sample in its space group.", "No lower state came from starting with parallel or opposed spins.", "Spin–orbit coupling's change in the states at the Fermi level is so large that it may come from a sharp peak in the density of states, and is then unreliable."]}, "run_times": {"relaxation_and_ground_state": ["Our DFT code, r²SCAN single point, 9 runs (12 atoms): from 18 s (196 k-points, light settings) to 4.2 min (196 k-points, spin-polarised, light settings) on 4 vCPUs (AMD EPYC), summing to 15 min.", "Our DFT code, r²SCAN single point, 3 runs (24 atoms, spin-polarised, light settings): from 42 s (98 k-points) to 6.5 min (100 k-points) on 16 vCPUs (AMD EPYC), summing to 8.0 min.", "Our DFT code, r²SCAN relaxation, 2 runs (12 atoms): 32 s (500 k-points, 3 steps) and 43 s (196 k-points, 6 steps) on 16 vCPUs (AMD EPYC).", "Our DFT code, r²SCAN single point with band energies (12 atoms, 242 k-points, bands at 150 k-points): 20 s on 16 vCPUs (AMD EPYC).", "Our DFT code, r²SCAN single point with density of states (12 atoms, 108 k-points, 864-point k-mesh for the density of states): 13 s on 16 vCPUs (AMD EPYC).", "Our DFT code, r²SCAN+SOC single point with density of states (12 atoms, 108 k-points, 864-point k-mesh for the density of states): 2.2 min on 16 vCPUs (AMD EPYC).", "Together these used 4.2 vCPU-hours."]}}